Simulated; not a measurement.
{"formula": "CaRhAs", "space_group": "I4_1md", "property": "orbital make-up of the electronic states", "method": {"name": "r²SCAN, with Löwdin's projections of the states", "program": "our DFT code", "known_error": "In our tests on 61 crystals, our DFT code and VASP agreed within 0.05 eV on a centre and 1 point on a share nine times in ten, but another choice of orbitals often changes a share by 10 to 60% of itself, and typically moves a centre by 0.1 eV, or by 0.3 for an early metal's d and 0.7 for a metal's p."}, "notes": ["Our DFT code projects the states on free atoms' orbitals, made orthogonal by Löwdin's method, and our own script averages over energy, so counts and shares are approximate.", "A shell's centre is the mean energy of the middle 80% of its filled states, over all its element's atoms, and its marks are the means around their 10% and 90% points. Its count includes its share of the bonds, so a formally empty shell has one too.", "Energies are from the Fermi level, and states are counted down to −12 eV, or −17 for As 4s and As 4p. A shell may have gaps between its marks, so its centre is a mean and needn't be a level. Weight in a distant band can pull a mark far out, and the centre too.", "Densities of states are of both spins, and are converged to about 5%, except beside narrow peaks and in dips. Those at the Fermi level are averaged over about 0.1 eV, so beside a steep edge they take in its tail.", "The rest of the states lies in shells that aren't named, such as most elements' outer s, or in no orbital, as between the atoms. Most metals' empty p shells aren't projected on, so their neighbours' counts and shares take in part of that weight.", "The empty d shell of Ca is projected on for the shares, and not for the counts.", "The d shell of Ca is wide enough to take in part of the neighbours' states, so its weight at the Fermi level can be too high."], "caution": "The crystal's structure or ground state is in some doubt; see the notes after the results.", "structure": {"cell": {"a": 4.25, "c": 13.856}, "sites": [["Ca", "4a", 0, 0, 0], ["Rh", "4a", 0, 0, 0.4122], ["As", "4a", 0, 0, 0.583]], "relaxed_in": "r²SCAN", "starting_structure": "a calculated one from the Open Quantum Materials Database"}, "values": {"filled_shells": {"Rh 4d": {"electrons_per_atom": 8.6, "centre_eV": -2.45, "lower_mark_eV": -4.6, "upper_mark_eV": -0.9}, "As 4s": {"electrons_per_atom": 1.7, "centre_eV": -11.54, "lower_mark_eV": -12.0, "upper_mark_eV": -8.4}, "As 4p": {"electrons_per_atom": 4.0, "centre_eV": -3.6, "lower_mark_eV": -5.1, "upper_mark_eV": -0.7}}, "states_at_the_fermi_level_per_eV_per_atom": 0.51, "mean_states_per_eV_per_atom_in_ranges_from_the_fermi_level": {"−1.5 to 0 eV": 0.7, "−0.3 to 0 eV": 0.36, "0 to 0.3 eV": 0.47, "0 to 1.5 eV": 0.44}, "shares_at_the_fermi_level_percent": {"Rh 4d": 48, "As 4p": 30, "Ca 3d": 15, "As 4s": 2, "the rest": 6}, "states_at_the_fermi_level_per_eV_per_atom_of_its_element": {"Ca 3d": 0.23, "Rh 4d": 0.73, "As 4s": 0.025, "As 4p": 0.47}}, "ground_state": {"method": "r²SCAN", "program": "our DFT code", "energy_above_hull_meV_per_atom": 29, "magnetic_order": "none"}, "notes_on_the_results": {"notes": ["Within 1.5 eV of the Fermi level the density of states, per eV and atom and averaged over about 0.1 eV, is highest (1.06) at −1.20 eV. It stays above half of that from −2.63 to −0.38 eV, which reaches beyond those 1.5 eV. Within 1.5 eV of the Fermi level it is lowest (0.28) at −0.20 eV.", "The remaining notes are on the crystal's structure and ground state.", "Another structure of this formula, one from Alexandria in space group P-62m, lies 16 meV per atom below the crystal."]}, "run_times": {"this_property": ["Our DFT code, r²SCAN single point with density of states, 2 runs (6 atoms, 9×9×9 k-mesh, 16×16×16 k-mesh for the density of states): 16 to 31 s each on 16 vCPUs.", "Of these, the runs added for the analysis of the shells (methods run: r²SCAN) used 8.3 vCPU-minutes.", "Of these, the runs added for the analysis of the Fermi level (methods run: r²SCAN) used 4.3 vCPU-minutes.", "A calculation may also rest on runs that weren't added for it."]}}